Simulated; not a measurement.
{"material": "amorphous Hf₆₇Y₁₉Zr₁₄ oxynitride with 47% N", "nominal_atomic_percent": {"Hf": 26.35, "N": 28.51, "O": 32.15, "Y": 7.47, "Zr": 5.51}, "how_its_cells_were_made": "The learned potential PET-MAD-S 1.6 cooled 6 melts of about 101 atoms (starting temperature 4400 to 4500 K) at 97 to 300 K/ps, with its pressure corrected to DFT's, to 45% of their starting temperature, and then to 300 K in a few ps. VASP, in r²SCAN+rVV10 without spin, then relaxed each glass's atoms and volume at 0 K. Springs kept the hot anions from pairing. So fast a quench leaves more disorder than a real glass has, and the composition may really crystallise or unmix.", "cells": 6, "density": {"method": "The volume that VASP's r²SCAN+rVV10 gave after the learned potential's quench.", "known_error": "It was 4% from the measured density (root mean square) in 45 oxide glasses and dense films.", "g_per_cm3": 8.41}, "thermal_conductivity": {"method": "Calculated by the harmonic theory of Allen and Feldman, in r²SCAN+rVV10 without spin, by our plane-wave PAW DFT code. That relaxed each cell's atoms again at its volume, to 0.003 eV/Å, and found its force constants by perturbation theory, at 500 eV and Γ. They were interpolated to 4×4×4 wavevectors, with the long-ranged forces of the Born charges. A mode's diffusivity sums its couplings to the others by the heat flux, and we gave that sum's delta function a Gaussian's standard deviation of 1 to 1.1 meV, which is four spacings of the lower half of the modes. The modes have Bose–Einstein statistics, and the structure is frozen at every temperature. Anharmonicity, the long free paths of sound waves, any electrons' heat and a film's interfaces are left out.", "known_error": "It usually reads low, and it failed its check on films. For about 55 bulk oxide glasses at room temperature, it gave a median 0.8 of the measured value, and 0.65 to 1.1 for eight in ten. About a quarter of those were measured as diffusivities, which we multiplied by our own heat capacities. For 19 oxide and nitride films the median was 0.8 too, but that range was 0.5 to 1.6, and it predicted the changes between one laboratory's films no better than assuming none. In–Zn and In–Ga–Zn oxides read 0.45 to 0.75, and no oxide of Hf or Zr could be checked. Other temperatures are nearly unchecked, and the cold values can be much lower still, as Si₃N₄'s was at 100 K.", "numerical_tests": "In tests on three to fourteen oxide cells each, other k-points, a higher cutoff or HSE06 moved the value at 300 K by under 2%. Twice the atoms moved Al₂O₃'s by 2%, and SiO₂'s by −1 ± 8%. VASP's force constants, with our own sum, agreed within 3% in two cells.", "cautions": ["Some of these results are doubtful; see the notes after them."], "at_300_k_w_per_m_k": 0.809, "its_standard_error_over_the_cells": 0.02, "by_cell_at_300_k_w_per_m_k": {"1": 0.77, "2": 0.867, "3": 0.819, "4": 0.775, "5": 0.841, "6": 0.785}, "thermal_diffusivity_at_300_k_mm2_per_s": 0.342, "by_temperature_w_per_m_k": {"100 K": 0.417, "150 K": 0.563, "200 K": 0.673, "250 K": 0.753, "300 K": 0.809, "400 K": 0.88, "500 K": 0.919, "600 K": 0.943}, "notes_on_the_results": {"cautions": ["In cell 6, the Bragg reflections are near or over our limit for a glass, so there may be some crystalline order.", "In cells 4 and 6, some interpolated modes away from Γ are imaginary, and are left out."]}}, "minimum_thermal_conductivity": {"method": "Cahill and Pohl's formula, for comparison, with the speeds of sound from Voigt's averages of VASP's r²SCAN+rVV10 elastic constants. For those a learned potential proposed how the ions follow a strain.", "known_error": "For about 75 oxides and nitrides, the value at 300 K was a median 1.0 times the measured one, and 0.7 to 1.6 for eight in ten. Such cells' Young's moduli average about a fifth under the measured ones, so the speeds are probably a tenth low.", "longitudinal_and_transverse_speeds_km_per_s": [5.06, 2.62], "at_300_k_w_per_m_k": 0.91, "at_high_temperature_w_per_m_k": 1.0}, "thermodynamics": {"method": "Our harmonic sums over the same r²SCAN+rVV10 modes of our DFT code, at constant volume.", "known_error": "They weren't checked against measurements. They leave out anharmonicity, expansion, the glass transition and the configurational entropy.", "heat_capacity_j_per_g_k": {"100 K": 0.122, "150 K": 0.179, "200 K": 0.224, "250 K": 0.257, "300 K": 0.282, "400 K": 0.312, "500 K": 0.33, "600 K": 0.34}, "vibrational_entropy_at_300_k_j_per_k_and_mole_of_atoms": 20.8, "zero_point_energy_mev_per_atom": 66.0}, "vibrations": {"method": "Our sums over the same harmonic r²SCAN+rVV10 modes and Allen–Feldman diffusivities of our DFT code, with the cells pooled. A participation ratio is 1 where all atoms share a mode's energy equally.", "known_error": "They weren't checked against measurements. In four cells of various glasses, VASP's wavenumbers agreed within about 5 cm⁻¹ (root mean square). So small a cell describes the lowest band poorly, and overstates a localised mode's participation ratio.", "columns": ["per cent of the modes", "their mean diffusivity in mm²/s", "per cent of the conductivity at 300 K", "their mean participation ratio at Γ", "per cent of the infrared intensity at Γ, by the Born charges of every cell"], "by_wavenumber_per_cm": {"0 to 50": [1.8, 0.839, 5.9, 0.21, 0.2], "50 to 100": [8.3, 0.502, 15.7, 0.25, 0.8], "100 to 150": [11.6, 0.4, 17.2, 0.27, 1.4], "150 to 200": [9.7, 0.366, 12.8, 0.31, 2.5], "200 to 250": [8.2, 0.266, 7.6, 0.31, 4.6], "250 to 300": [6.6, 0.225, 4.9, 0.3, 10.4], "300 to 350": [6.0, 0.258, 4.9, 0.27, 13.8], "350 to 400": [6.5, 0.318, 6.1, 0.29, 17.0], "400 to 450": [6.8, 0.321, 6.0, 0.3, 13.4], "450 to 500": [6.8, 0.304, 5.2, 0.29, 12.4], "500 to 550": [6.8, 0.297, 4.7, 0.29, 8.5], "550 to 600": [5.7, 0.289, 3.5, 0.27, 5.6], "600 to 650": [4.3, 0.27, 2.2, 0.26, 3.8], "650 to 700": [3.4, 0.27, 1.6, 0.26, 1.9], "700 to 750": [3.4, 0.225, 1.2, 0.2, 1.5], "750 to 800": [2.6, 0.135, 0.5, 0.12, 1.2], "800 to 850": [1.0, 0.067, 0.1, 0.07, 0.6], "850 to 900": [0.3, 0.017, 0.0, 0.02, 0.2], "900 to 950": [0.1, 0.026, 0.0, 0.02, 0.1]}}, "dielectric_response": {"method": "Perturbation theory in r²SCAN+rVV10 by our DFT code, on a shifted 2×2×2 mesh, with the ions' part from the harmonic modes at Γ. One soft mode can dominate that part in a cell, so these are medians over every cell.", "known_error": "These weren't themselves checked against measurements. In 356 oxide cells both constants were a median 2% above those of a method in VASP, whose static constant erred by about 25% against measured oxides. That one was 1.6 to 1.8 times too high for five of nine films with much La or Zr, and only 0.4 to 0.6 of the four highest measured constants, those of Nb₂O₅, SrTa₂O₆, LaLuO₃ and a bismuth borate.", "electronic_dielectric_constant": 5.76, "static_dielectric_constant": 24.7, "mean_born_charges_e": {"Hf": 4.74, "N": -3.29, "O": -2.7, "Y": 3.91, "Zr": 4.86}}, "notes_on_the_results": {"remarks": ["1 of the 6 melts showed Bragg peaks at first, and ended amorphous only when cooled again, faster."]}, "run_times": ["r²SCAN+rVV10 relaxation, perturbation theory with a field and Allen–Feldman sums in our DFT code, 6 runs (99 to 104 atoms): 895 to 1,111 s each on 16 vCPUs (AMD EPYC)."]}